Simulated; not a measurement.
{"formula": "Cs2HI", "space_group": "R-3m", "property": "spin–orbit splittings at the band edges", "method": {"name": "r²SCAN with spin–orbit coupling", "program": "dft", "known_error": "In our tests on 11 semiconductors with no atom heavier than tellurium, r²SCAN's split-off energies were typically 5% under the measured ones (in Carrier and Wei, arXiv:cond-mat/0403409), while its gaps are usually too narrow, and its spin splittings have had only one test against measurement (Sakano et al., arXiv:1205.3005)."}, "notes": ["The bands, and so the gap, were made self-consistent with spin–orbit coupling, with no atom moved.", "The crystal has an inversion, which with time reversal keeps every level twofold, so no band's spins are split.", "Coordinates of k are in the reciprocal axes of the conventional cell.", "The remaining notes are on the crystal's structure and ground state.", "The gap in r²SCAN+rVV10 is typically 20 to 30% too narrow, by our tests."], "structure": {"cell": {"a": 4.915, "c": 24.616}, "sites": [["Cs", "6c", 0, 0, 0.2673], ["H", "3a", 0, 0, 0], ["I", "3b", 0, 0, 0.5]], "relaxed_in": "r²SCAN+rVV10", "starting_structure": "a calculated one from the Alexandria database"}, "values": {"r²SCAN_gap_without_the_coupling_eV": 3.36, "r²SCAN_gap_with_the_coupling_eV": 3.35, "valence_top_at": "zone-boundary point k = (0.5, 0, 0.5)", "conduction_bottom_at": "zone-boundary point k = (0, 0, 1.5)", "valence_spin_splitting_meV": 0, "valence_spin_splitting_coefficient_α_eV_Å": 0, "conduction_spin_splitting_meV": 0, "conduction_spin_splitting_coefficient_α_eV_Å": 0}, "ground_state": {"method": "r²SCAN+rVV10", "program": "dft", "energy_above_hull_meV_per_atom": 56, "magnetic_order": "none"}, "notes_on_the_results": {"notes": ["Without the coupling, neither edge is a threefold level that lies clear of the other bands, so no split-off energy is given."]}, "run_times": {"this_property": ["r²SCAN single point, 2 runs (4 atoms): 5 s (64 k-points) and 7 s (256 k-points) on 4 vCPUs (Intel Xeon).", "r²SCAN single point with band energies, 2 runs (4 atoms, 64 k-points): 6 s (bands at 20 k-points) and 9 s (bands at 56 k-points) on 4 vCPUs (Intel Xeon).", "r²SCAN+SOC single point with band energies (4 atoms, 64 k-points, with a search for the band edges over many further k-points): 12 s on 16 vCPUs (AMD EPYC).", "Together these used 5.0 vCPU-minutes."]}}